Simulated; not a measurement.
{"formula": "Cs5AuP2", "space_group": "P6_3/mmc", "property": "spin–orbit splittings at the band edges", "method": {"name": "r²SCAN with spin–orbit coupling", "program": "dft", "known_error": "In our tests on 11 semiconductors with no atom heavier than tellurium, r²SCAN's split-off energies were typically 5% under the measured ones (in Carrier and Wei, arXiv:cond-mat/0403409), while its gaps are usually too narrow, and its spin splittings have had only one test against measurement (Sakano et al., arXiv:1205.3005)."}, "notes": ["The bands, and so the gap, were made self-consistent with spin–orbit coupling, with no atom moved.", "The crystal has an inversion, which with time reversal keeps every level twofold, so no band's spins are split."], "caution": "The crystal's structure or ground state is in some doubt; see the notes after the results.", "structure": {"cell": {"a": 6.103, "c": 19.54}, "sites": [["Cs", "2c", "1/3", "2/3", 0.25], ["Cs", "4e", 0, 0, 0.1491], ["Cs", "4f", "1/3", "2/3", 0.0491], ["Au", "2d", "1/3", "2/3", 0.75], ["P", "4f", "1/3", "2/3", 0.6273]], "relaxed_in": "r²SCAN+rVV10", "starting_structure": "a calculated one, made by putting other elements into a structure from the Materials Project or the Crystallography Open Database and relaxing it with the learned potential PET-OMat"}, "values": {"r²SCAN_gap_without_the_coupling_eV": 0.42, "r²SCAN_gap_with_the_coupling_eV": 0.43, "valence_top_at": "M", "conduction_bottom_at": "Γ", "valence_spin_splitting_meV": 0, "valence_spin_splitting_coefficient_α_eV_Å": 0, "conduction_spin_splitting_meV": 0, "conduction_spin_splitting_coefficient_α_eV_Å": 0}, "ground_state": {"method": "r²SCAN+rVV10", "program": "dft", "energy_above_hull_meV_per_atom": 5, "magnetic_order": "none"}, "notes_on_the_results": {"notes": ["Without the coupling, neither edge is a threefold level that lies clear of the other bands, so no split-off energy is given.", "The remaining notes are on the crystal's structure and ground state.", "The crystal lies 5 meV per atom above another structure of this formula, one from our own calculations in space group R-3m.", "In r²SCAN+rVV10, a gap as narrow as this crystal's is often half the real one, or less."]}, "run_times": {"this_property": ["r²SCAN single point, 2 runs (16 atoms): 15 s (32 k-points) and 21 s (72 k-points) on 4 vCPUs (Intel Xeon).", "r²SCAN single point with band energies, 2 runs (16 atoms, 50 k-points): 10 s (bands at 18 k-points) and 14 s (bands at 44 k-points) on 16 vCPUs (Intel Xeon).", "r²SCAN single point with band energies (16 atoms, 50 k-points, bands at 10 k-points): 50 s on 4 vCPUs (Intel Xeon).", "r²SCAN+SOC single point with band energies (16 atoms, 50 k-points, with a search for the band edges over many further k-points): 49 s on 16 vCPUs (Intel Xeon).", "Together these used 25 vCPU-minutes."]}}